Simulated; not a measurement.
{"formula": "KPuF4", "space_group": "P4/mmm", "property": "magnetic ordering temperature, exchange couplings and magnons", "method": {"name": "r²SCAN+U (U = 1 eV on Pu) fit to collinear orders' energies, with a classical Monte Carlo", "program": "The DFT code and UppASD 6.0.2", "known_error": "Our tests had too few crystals with such spins to give its error."}, "notes": ["The couplings are from the energies of collinear orders, with the relaxed crystal held. 16 runs were made, in cells of up to 24 atoms. The k-meshes have 24 to 75 points. The order's distortion, which is averaged out of the structure, is left out of these runs too. It lowers the calculated order, so the model can understate that order's stability and its ordering temperature.", "The Curie–Weiss temperature is much rougher than an ordering temperature, and can have the wrong sign where couplings compete.", "With the same couplings, quantum spins S would have mean-field and Curie–Weiss temperatures (S + 1)/S times as large as these classical ones.", "With a U the couplings and magnons may still be too strong. Classical spins order too low, which can hide that in the temperature.", "The remaining notes are on the crystal's structure and ground state.", "An order of f orbitals can distort a crystal far more here than it really does.", "With spin–orbit coupling a gap in r²SCAN+U is usually too narrow, so it needn't be nearer the real one than the gap without.", "r²SCAN+U can choose the wrong magnetic order, or give one to a crystal that really has none."], "caution": "Some of these results are doubtful; see the notes after them.", "values": {"neel_temperature_K": null}, "structure": {"cell": {"a": 4.015, "c": 6.171}, "sites": [["K", "1a", 0, 0, 0], ["Pu", "1d", 0.5, 0.5, 0.5], ["F", "4i", 0, 0.5, 0.2862]], "relaxed_in": "r²SCAN+U (U = 1 eV on Pu)", "starting_structure": "a calculated one, made by putting other elements into a structure from the Materials Project or the Crystallography Open Database and relaxing it with the learned potential PET-OMat"}, "ground_state": {"method": "r²SCAN+U", "program": "dft", "energy_above_hull_meV_per_atom": 0, "magnetic_order": "antiferromagnetic"}, "notes_on_the_results": {"notes": ["Because of the f moments of Pu, none of the figures below is given as a value.", "They are fitted to E = −Σ J e·e over pairs of unit vectors, so a positive J favours parallel spins. There are 5 couplings, out to 8.0 Å, which take in those of longer bonds. The fit misses the energies by 0.00 meV per spin, where those energies span 2.2 meV per spin. The spins are Pu 5.0 μB, by the orders' net moments. Spin–orbit coupling is left out, and the functional describes the f moments of Pu badly, so what follows may be far from the truth.", "The chief couplings in meV, each with the first atom's number of such neighbours and how their spins lie: Pu–Pu −0.55 (4 at 4.01 Å, opposed), +0.13 (4 at 5.68 Å, parallel), 0.00 (2 at 6.17 Å, parallel), 0.00 (8 at 7.36 Å, opposed), −0.06 (4 at 8.03 Å, parallel).", "All of one atom's couplings add up to: Pu +2.44 meV. In such a sum each counts as positive where it favours this order. In the model, parallel spins lie 2.2 meV per spin above this order, with the structure held.", "This order isn't quite stable in the model, but cooling it in UppASD finds nothing that is lower by a thousandth of its energy.", "In a classical Monte Carlo (UppASD) it orders at 3.8 K, against 9.5 K in mean field. In one direction its order has next to no stiffness, since its layers or chains are hardly coupled or since couplings cancel, and a lone layer or chain of such spins never quite orders. So the Monte Carlo's figure is only an estimate: the temperature at which the order spreads across the finite sample that was simulated, or across one of its layers. Whether and where the real crystal orders would depend on its anisotropy and on quantum fluctuations, which are left out. The Curie–Weiss temperature is −7.4 K for these classical spins.", "Magnons, by UppASD's linear spin-wave theory without anisotropy: their band is 1.3 meV wide, and long waves travel at 0.38 km/s in the fastest direction. The long waves' speed in the slowest direction couldn't be settled.", "The remaining notes are on the crystal's structure and ground state.", "The ground state's moments on plutonium are the spins alone, without the orbital moments that spin–orbit coupling brings. The real moments on plutonium, and their order, may be quite different, or they may vanish.", "An order of the f orbitals strains the crystal by up to 1.2% and shifts atoms by up to 0.05 Å, which is averaged out in the structure that is given."]}, "run_times": {"this_property": ["r²SCAN+U single point, 14 runs (spin-polarised): from 36 s (12 atoms, 54 k-points) to 3.5 min (24 atoms, 24 k-points) on 4 vCPUs (Intel Xeon), summing to 22 min.", "r²SCAN+U single point, 2 runs (24 atoms, 30 k-points, spin-polarised): 52 to 56 s each on 16 vCPUs (Intel Xeon).", "UppASD, classical Heisenberg Monte Carlo temperature scan with the model's ground state and spin waves (2 spins and 22 couplings per cell, supercells of some thousands of spins): 53 s on 16 vCPUs (AMD EPYC).", "Together these used 2.2 vCPU-hours."]}}